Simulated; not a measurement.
{"formula": "Hf2InC", "space_group": "P6_3/mmc", "property": "sound speeds, the Debye temperature, and rough estimates of the thermal conductivity", "method": {"name": "Christoffel's equation for sound, starting from the crystal as relaxed in BEEF-vdW", "program": "VASP 6.6.1", "run_in": "BEEF-vdW", "by_quantity": ["Debye temperature, longitudinal speed of sound, transverse speed of sound: BEEF-vdW, from the elastic constants"], "in_general": "The elastic constants, from strained cells in the ground state's own method, give the speeds and the Debye temperature. Cahill's model gives the conductivity of a glass, and Slack's formula a rough one for the crystal, with no scattering calculated and the anharmonicity guessed from Poisson's ratio. In our test on 51 measured crystals, with r²SCAN's elastic constants, Slack's was typically off by a factor of 2.6, either way. The ground state's own program gives the stresses. Our own scripts fit the elastic constants to them, and apply the published formulas."}, "structure": {"cell": {"a": 3.327, "c": 14.912}, "sites": [["Hf", "4f", "1/3", "2/3", 0.5819], ["In", "2c", "1/3", "2/3", 0.25], ["C", "2a", 0, 0, 0]], "relaxed_in": "BEEF-vdW", "starting_structure": "a calculated one from the Materials Project"}, "values": {"longitudinal_sound_speed_of_a_polycrystal_in_km/s": 4.77, "shear_sound_speed_of_a_polycrystal_in_km/s": 2.89, "Debye_mean_of_the_sound_speeds_in_km/s": 3.19, "highest_sound_speed_in_any_direction_in_km/s": 4.95, "lowest_sound_speed_in_any_direction_in_km/s": 2.72, "acoustic_impedance_of_a_polycrystal_in_MRayl": 53.6, "Debye_temperature_from_the_elastic_constants_in_K": 363, "least_lattice_thermal_conductivity_at_300_K_by_Cahill's_model_in_W/(m_K)": 0.79, "lattice_thermal_conductivity_at_300_K_by_Slack's_formula_in_W/(m_K)": null}, "notes_on_the_results": {"notes": ["Sound, from the elastic constants by VASP's BEEF-vdW: in a polycrystal 4.77 km/s lengthwise and 2.89 in shear, from a bulk modulus of 130 GPa, a shear modulus of 93.9 GPa and a density of 11.24 g/cm³. Its acoustic impedance is 53.6 MRayl.", "The three waves' speeds in km/s are 4.95, 3.06 and 2.72 along a; 4.64, 2.72 and 2.72 along c. Over all directions they range from 2.72 to 4.95.", "Debye temperature: 363 K, from a mean speed of 3.19 km/s, which is over the single crystal's directions and weights the slowest waves most.", "Cahill's model gives 0.79 W/(m K) at 300 K for the conductivity that its lattice would have as a glass, which is roughly the least that it could have.", "In BEEF-vdW it is a metal, whose electrons carry and scatter heat, so Slack's estimate is left out."]}, "run_times": {"this_calculation": ["The learned potential PET-OMat, finite-difference Hessian to precondition DFT's relaxation, 4 runs (8 atoms): 9 to 11 s each on 4 vCPUs (AMD EPYC), summing to 40 s.", "VASP, BEEF-vdW relaxation in a fixed cell for the elastic constants, 4 runs (8 atoms, 2,000 k-points, 3 steps): 7.5 to 43 min each on 16 vCPUs (AMD EPYC), summing to 90 min.", "Together these used 24 vCPU-hours."]}}